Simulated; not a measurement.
{"formula": "LaCr(AsO4)2", "space_group": "P-3m1", "property": "dielectric response", "method": {"name": "r²SCAN+U (U = 1 eV on Cr) finite displacements for the vibrations and the Born charges, by forces and Berry phases, and HSE06 perturbation theory for the electronic permittivity, at 0 K, in its magnetic order and averaged over that order's domains", "program": "dft", "known_error": "In our tests of this method on magnetic insulators in which HSE06 gave a value, most of them with a U, the electronic permittivity was typically 5% from the measured one (12 crystals, whose mean errors reached 10%), and the static one typically 7% (15, many measured at room temperature, whose mean errors reached 21%)."}, "notes": ["The indices and the reflectance, at normal incidence, hold well below the gap and above the vibrations, and the polarisability is by Clausius and Mossotti's relation. A single permittivity is a mean over directions, and the single index and the reflectance follow from the mean electronic permittivity. The principal indices are listed lowest first, and the birefringence is their spread.", "Tensors have x along a and y in the plane of a and b, and a Born tensor is that of the atom at its site's listed position, with a row for each direction of the field. An element's sites are numbered in the structure's order.", "The listed frequencies are harmonic, at Γ and transverse, with each degenerate set given once, and a negative one is imaginary. Stability away from Γ wasn't calculated.", "The remaining notes are on the crystal's structure and ground state.", "In our tests on oxides, the gap in r²SCAN with a U missed measured ones by 0.5 eV on average, and was about as often too wide as too narrow.", "r²SCAN+U can choose the wrong magnetic order, or give one to a crystal that really has none."], "caution": "Some of these results are doubtful; see the notes after them.", "values": {"static_permittivity": null, "electronic_permittivity": 3.39, "ionic_permittivity": null, "refractive_index": 1.84, "principal_refractive_indices": [1.829, 1.848, 1.848], "birefringence": 0.02, "reflectance_below_the_gap": 0.088, "electronic_polarisability_Å3_per_formula_unit": 17.7, "static_permittivity_tensor": null, "electronic_permittivity_tensor": [[3.42, 0, 0], [0, 3.42, 0], [0, 0, 3.34]], "born_charges_e": [{"site": "La", "mean": 4.18, "tensor": [[3.96, 0, 0], [0, 3.96, 0], [0, 0, 4.61]]}, {"site": "Cr", "mean": 3.84, "tensor": [[3.53, 0, 0], [0, 3.53, 0], [0, 0, 4.44]]}, {"site": "As", "mean": 3.87, "tensor": [[4.38, 0, 0], [0, 4.38, 0], [0, 0, 2.85]]}, {"site": "O1", "mean": -1.7, "tensor": [[-1.72, 0, 0], [0, -1.72, 0], [0, 0, -1.66]]}, {"site": "O2", "mean": -2.06, "tensor": [[-2.72, 1.01, 0.56], [1.01, -1.55, -0.32], [0.54, -0.31, -1.9]]}], "infrared_active_frequencies_cm-1": [-77, 173, 177, 285, 319, 365, 419, 439, 846, 858, 932], "permittivity_that_each_adds": null, "other_optical_frequencies_cm-1": [-97, 82, 139, 198, 198, 348, 395, 492, 863, 871, 966], "highest_polar_longitudinal_frequency_cm-1": 973}, "structure": {"cell": {"a": 5.335, "c": 6.779}, "sites": [["La", "1a", 0, 0, 0], ["Cr", "1b", 0, 0, 0.5], ["As", "2d", "1/3", "2/3", 0.2378], ["O", "2d", "1/3", "2/3", 0.9915], ["O", "6i", 0.1593, 0.8407, 0.3086]], "relaxed_in": "r²SCAN+U (U = 1 eV on Cr)", "starting_structure": "a calculated one from the Alexandria database"}, "ground_state": {"method": "r²SCAN+U", "program": "dft", "energy_above_hull_meV_per_atom": 90, "magnetic_order": "antiferromagnetic"}, "notes_on_the_results": {"notes": ["Those differ slightly, which adds to the error of any difference between the runs, and can by itself fail a check.", "Perturbation theory here doesn't take r²SCAN with spin, so the electronic permittivity is HSE06's, on the same structure. The field's k-mesh was a little too coarse. So HSE06's response is corrected by half of the change that PBEsol+U shows from that mesh to a converged one, since HSE06's electronic permittivity changed by about that share in our tests. Uncorrected, the mean electronic permittivity is 3.37.", "The static permittivity is too unsure to count as a result. A vibration at Γ is imaginary, at 97i cm⁻¹, so in r²SCAN+U the crystal would distort, unless zero-point motion or heat holds it. The ions' response holds only at a minimum. Moving the atoms along the vibration at 97i cm⁻¹ would lower the space group to P-3. From the electrons and the real vibrations alone, the static permittivity would be 7.53 in the plane of a and b and 7.48 along c, with a mean of 7.52. That leaves out a polar vibration that came out imaginary or at zero, so a real crystal's value may be far higher for a field along that vibration's dipole.", "The lowest optical vibration's kinetic energy is 100% O, and the highest one's 96% O.", "By site, the lowest vibration's kinetic energy is 100% O2.", "The structure's symmetry forbids piezoelectricity.", "For comparison, the crystal was relaxed again and calculated wholly in PBEsol, with a U of 2.8 eV on Cr. Its volume there is 0.5% smaller. Its gap on the k-mesh is then 2.76 eV. That gives a mean electronic permittivity of 4.02 and no firm static one, with the lowest vibration at 102i cm⁻¹. That relaxation, and any run in PBEsol with phonons or Berry phases, count in this record's times, but not in its values."]}, "run_times": {"this_property": ["r²SCAN+U finite-difference Γ-point phonons with their ground state (24 atoms, 36 k-points, spin-polarised): 2.7 min on 16 vCPUs (AMD EPYC).", "r²SCAN+U single point with Berry-phase polarisation, 23 runs (24 atoms, 5×5×5 k-mesh, spin-polarised): 12 s to 2.2 min each on 16 vCPUs, summing to 26 min.", "HSE06 single point (24 atoms, 12 k-points, spin-polarised): 23 s on 16 vCPUs (AMD EPYC).", "HSE06 DFPT permittivity and Born charges with their ground state (24 atoms, 12 k-points, spin-polarised): 20 min on 32 vCPUs (Intel Xeon).", "PBEsol+U single point (24 atoms, 36 k-points, spin-polarised): 31 s on 4 vCPUs (Intel Xeon).", "PBEsol+U single point, 2 runs (24 atoms, 135 k-points, spin-polarised): 11 s each on 16 vCPUs (AMD EPYC).", "PBEsol+U single point with band energies, 6 runs (24 atoms, 135 k-points, spin-polarised): from 11 s (bands at 25 k-points) to 46 s (bands at 90 k-points) on 16 vCPUs, summing to 2.5 min.", "PBEsol+U DFPT permittivity and Born charges with their ground state (24 atoms, 12 k-points, spin-polarised): 66 s on 16 vCPUs (AMD EPYC).", "PBEsol+U DFPT permittivity and Born charges with their ground state (24 atoms, 45 k-points, further k-points of its own for the field's response, spin-polarised): 29 s on 16 vCPUs (AMD EPYC).", "PBEsol+U relaxation (24 atoms, 36 k-points, spin-polarised, 5 steps): 11 s on 16 vCPUs (Intel Xeon).", "PBEsol+U DFPT Γ-point phonons, permittivity and Born charges with their ground state (24 atoms, 45 k-points, further k-points of its own for the field's response, spin-polarised): 2.2 min on 16 vCPUs (Intel Xeon).", "Together these used 20 vCPU-hours."]}}